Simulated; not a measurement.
{"material": "amorphous SiO₂/largely crystalline HfO₂ with an oxide layer of 50% Ag and 50% Tl", "family": "dipole layers between amorphous silica and largely crystalline hafnia", "design": {"dopant": "Ag", "codopant": "Tl", "share": 50}, "added_cations_1e14_per_cm2": {"Ag": 3.63, "Tl": 3.63}, "method": "Learned potentials made this structure. NEP89 quenched the two films, and PET-MAD relaxed them, and then, with every mass set to 25 u, melted the middle of the stack at 5000 K, held it at 3200 K for 4.5 ps, cooled it to 1400 K in 9 ps and then to 100 K, and relaxed it. r²SCAN at 500 eV (PAW, Γ point, dipole correction) then relaxed it for up to 12 steps, towards 0.12 eV/Å. Atoms tagged 0 stayed where the potentials put them, and those tagged 2 moved as one body. The undoped stacks' and crystalline oxides' values were calculated beforehand in the DFT code, with the same PAW files. A threshold shift is the vacuum step of a blank, which is the same stack with a layer of HfO₂, less this stack's.", "check_against_measurements": "This method missed its check: for six elements, differences between mean shifts were 0.32 V off, where 0.25 was allowed and predicting no change gives 0.44. That supports a large change's direction, and not its size. The other quantities are unchecked. No measured shift was compared for Ag. No measured shift was compared for Tl.", "limits": "There is no silicon channel, gate metal or fixed charge, and the layer was put at the interface by hand. The potentials have no explicit long-range electrostatics. PET-MAD's energies favour large dipoles more than r²SCAN's do, so it probably exaggerates differences between layers. The slab's free faces can set its gap. The melt's height is fixed by an assumed volume for each oxide, which the added thickness mostly repeats.", "note": "This is one small glass. Its step scatters from glass to glass by 0.6 to 1.2 V, depending on the layer, so only the mean of many is a prediction. A state's shares are as the DFT code divides it among the atoms, and another division would give other shares.", "zero_of_the_shifts": "The blank only adds HfO₂ to HfO₂, which should shift nothing, yet its vacuum step lies 0.26 ± 0.05 V from that of the stack with no layer, for an unknown cause. So the zero of these shifts is unsure by about that much, and those from the blank were mostly more negative than the measured ones.", "threshold_shift_of_all_cells_V": {"mean": -0.949, "standard_error": 0.081, "cells": 123, "mean_from_the_stack_with_no_layer": -0.672}, "r2SCAN": {"vacuum_step_hafnia_less_silica_eV": -1.241, "slab_gap_eV": 2.475, "highest_filled_state_shares": {"O": 0.43, "Si": 0.01, "Hf": 0.02, "Tl": 0.02, "Ag": 0.52}, "lowest_empty_state_shares": {"O": 0.31, "Si": 0.01, "Hf": 0.1, "Tl": 0.38, "Ag": 0.21}, "threshold_shift_V": 0.357, "largest_force_left_eV_per_angstrom": 0.108, "dopants": {"Ag": {"effective_coordination_number": 2.4, "oxygen_bond_angstrom": 2.186, "share_of_its_oxygens_on_Si": 0.25, "share_of_its_oxygens_on_Hf": 0.75}, "Tl": {"effective_coordination_number": 2.14, "oxygen_bond_angstrom": 2.484, "share_of_its_oxygens_on_Si": 0.11, "share_of_its_oxygens_on_Hf": 0.89}}, "Si_O_Si_bridges": 47, "oxygens_on_one_Si": 2, "O_O_bonds": 0}, "structure_from_the_learned_potentials": {"cell_angstrom": [10.5, 10.5, 29.0], "elements": "O Si O O O O Si O O O Si O O Si O O Si Si Si O O Si O O O Si Si O Si O O O Si O O Si Si O O Si O Si O Si O O O O Si Si O O Si O O Si O O Si O O O O O O O Si O O O Si O O O Hf O O O O O Hf O O Hf O O Hf O O O Hf O O O Hf O O O Hf O Hf O O O O O O O O O O O Hf O O Hf Hf Hf O O Hf O O Hf Hf Hf Hf Hf Hf Hf O O O Hf Hf Hf O O O O O O Hf O O Tl O Ag Ag O O Tl Tl Ag Tl Ag", "tags": "010010001011001101110100101100110100100110001000000100100001011101101111112212221112112212212112212111222112122222112122222121222111111121111212111111111111", "positions_angstrom": [[7.891, 5.193, 6.427], [9.373, 1.714, 10.474], [6.822, 0.282, 8.156], [1.609, 0.13, 8.107], [1.795, 1.617, 10.394], [0.536, 1.276, 5.985], [8.693, 3.921, 7.091], [8.406, 7.182, 8.128], [3.005, 9.011, 12.103], [0.491, 7.145, 8.02], [8.91, 4.563, 10.22], [7.839, 1.721, 9.967], [2.058, 3.404, 5.477], [9.74, 7.282, 9.066], [9.64, 6.049, 10.215], [7.057, 8.855, 9.971], [4.563, 2.6, 8.365], [1.936, 7.946, 12.734], [3.175, 5.193, 11.487], [7.396, 4.54, 10.839], [5.439, 8.671, 7.86], [9.78, 9.282, 11.422], [3.94, 5.146, 5.338], [1.858, 6.798, 5.747], [3.0, 5.435, 9.905], [4.308, 0.776, 6.036], [6.149, 5.571, 10.894], [9.739, 0.435, 11.439], [6.03, 9.64, 9.01], [7.02, 7.79, 5.954], [5.592, 8.963, 12.136], [3.751, 1.215, 12.089], [7.302, 1.797, 8.422], [9.829, 8.67, 9.906], [4.41, 7.724, 5.592], [0.564, 7.515, 6.424], [6.988, 8.401, 11.525], [9.622, 7.086, 5.796], [4.414, 2.258, 5.288], [3.104, 2.274, 11.124], [9.657, 3.279, 10.968], [1.221, 1.483, 8.909], [6.127, 2.892, 8.463], [3.434, 6.524, 6.074], [4.821, 5.199, 11.805], [3.928, 3.719, 7.411], [5.436, 10.142, 5.679], [4.317, 1.161, 7.628], [8.194, 6.815, 6.547], [3.628, 3.622, 5.822], [8.135, 2.38, 7.138], [2.355, 6.388, 12.243], [0.884, 2.815, 6.406], [3.536, 6.479, 7.684], [10.125, 1.43, 9.082], [1.424, 10.497, 6.485], [8.848, 4.271, 8.651], [2.868, 0.084, 5.749], [5.616, 8.594, 6.243], [4.898, 0.825, 17.974], [0.703, 9.109, 6.166], [6.875, 6.807, 11.645], [2.671, 3.703, 11.876], [4.804, 10.148, 9.988], [10.112, 3.799, 6.317], [4.023, 2.706, 9.859], [4.05, 6.448, 9.192], [1.507, 2.741, 7.922], [5.574, 5.863, 9.397], [8.389, 8.854, 12.196], [4.288, 9.069, 11.126], [4.052, 7.77, 10.141], [6.477, 8.595, 19.885], [8.169, 3.617, 17.91], [10.051, 0.656, 22.183], [8.303, 10.039, 21.896], [5.178, 2.512, 15.656], [6.551, 9.717, 23.708], [8.302, 7.316, 21.704], [8.299, 2.066, 21.696], [9.851, 4.826, 18.351], [3.357, 5.982, 19.926], [8.066, 6.121, 17.985], [4.8, 8.57, 23.285], [9.693, 5.943, 19.979], [5.021, 5.819, 17.845], [1.3, 8.572, 23.288], [1.299, 4.793, 21.898], [1.162, 9.453, 17.758], [4.8, 10.04, 21.893], [8.3, 3.317, 23.282], [6.407, 3.242, 19.7], [8.301, 4.791, 21.896], [2.959, 4.023, 16.227], [8.289, 7.507, 19.541], [3.052, 2.025, 23.652], [3.055, 7.276, 23.661], [1.794, 7.77, 14.317], [6.55, 5.905, 22.187], [2.931, 1.048, 20.091], [1.102, 9.422, 19.762], [0.034, 0.669, 19.966], [4.798, 4.792, 21.897], [6.547, 7.277, 23.656], [6.549, 2.025, 23.65], [8.061, 0.87, 17.946], [10.44, 5.556, 16.586], [4.796, 7.317, 21.701], [2.731, 7.041, 17.143], [4.798, 2.066, 21.696], [10.047, 2.023, 23.655], [1.3, 10.041, 21.895], [3.05, 0.656, 22.181], [1.297, 7.319, 21.706], [8.02, 8.708, 17.803], [8.155, 2.16, 19.457], [8.302, 8.569, 23.287], [2.983, 5.184, 17.962], [3.049, 9.718, 23.708], [1.297, 2.068, 21.698], [4.799, 3.317, 23.282], [10.052, 9.716, 23.712], [10.048, 7.274, 23.664], [3.128, 9.005, 17.257], [10.05, 5.907, 22.19], [1.299, 2.366, 19.503], [1.298, 3.319, 23.284], [6.552, 0.654, 22.18], [3.049, 5.907, 22.189], [6.56, 9.934, 18.397], [3.147, 8.792, 19.365], [3.841, 3.243, 18.533], [6.549, 0.755, 20.061], [6.594, 4.862, 18.521], [4.724, 7.416, 19.523], [4.777, 1.912, 19.651], [6.549, 4.465, 23.71], [5.125, 8.601, 17.638], [9.953, 8.528, 19.832], [9.909, 3.1, 19.616], [6.513, 6.084, 20.072], [10.05, 4.464, 23.712], [3.496, 1.984, 16.753], [3.048, 4.465, 23.712], [0.495, 8.548, 12.197], [7.057, 7.476, 16.001], [1.612, 1.797, 17.65], [4.534, 1.762, 13.852], [0.136, 7.625, 17.066], [1.349, 4.349, 18.779], [3.151, 0.116, 16.062], [9.966, 6.12, 14.294], [10.454, 0.526, 16.319], [7.021, 1.869, 16.369], [5.021, 4.741, 14.729], [2.28, 5.765, 15.042]]}, "structure_after_r2SCAN": {"cell_angstrom": [10.5, 10.5, 29.0], "elements": "O Si O O O O Si O O O Si O O Si O O Si Si Si O O Si O O O Si Si O Si O O O Si O O Si Si O O Si O Si O Si O O O O Si Si O O Si O O Si O O Si O O O O O O O Si O O O Si O O O Hf O O O O O Hf O O Hf O O Hf O O O Hf O O O Hf O O O Hf O Hf O O O O O O O O O O O Hf O O Hf Hf Hf O O Hf O O Hf Hf Hf Hf Hf Hf Hf O O O Hf Hf Hf O O O O O O Hf O O Tl O Ag Ag O O Tl Tl Ag Tl Ag", "tags": "010010001011001101110100101100110100100110001000000100100001011101101111112212221112112212212112212111222112122222112122222121222111111121111212111111111111", "positions_angstrom": [[7.891, 5.193, 6.427], [9.367, 1.726, 10.474], [6.822, 0.282, 8.156], [1.609, 0.13, 8.107], [1.831, 1.614, 10.392], [0.536, 1.276, 5.985], [8.693, 3.921, 7.091], [8.406, 7.182, 8.128], [2.965, 9.114, 11.978], [0.491, 7.145, 8.02], [8.907, 4.57, 10.219], [7.837, 1.727, 9.965], [2.058, 3.404, 5.477], [9.74, 7.282, 9.066], [9.638, 6.054, 10.21], [7.052, 8.854, 9.967], [4.563, 2.6, 8.365], [1.946, 8.04, 12.665], [3.158, 5.244, 11.493], [7.39, 4.533, 10.834], [5.439, 8.671, 7.86], [9.755, 9.297, 11.411], [3.94, 5.146, 5.338], [1.858, 6.798, 5.747], [2.998, 5.468, 9.907], [4.308, 0.776, 6.036], [6.141, 5.563, 10.884], [9.724, 0.448, 11.442], [6.03, 9.64, 9.01], [7.02, 7.79, 5.954], [5.568, 8.94, 12.122], [3.79, 1.424, 12.229], [7.302, 1.797, 8.422], [9.814, 8.676, 9.899], [4.41, 7.724, 5.592], [0.564, 7.515, 6.424], [6.975, 8.399, 11.517], [9.622, 7.086, 5.796], [4.414, 2.258, 5.288], [3.107, 2.334, 11.148], [9.652, 3.285, 10.966], [1.221, 1.483, 8.909], [6.127, 2.892, 8.463], [3.434, 6.524, 6.074], [4.81, 5.231, 11.814], [3.928, 3.719, 7.411], [5.436, 10.142, 5.679], [4.317, 1.161, 7.628], [8.194, 6.815, 6.547], [3.628, 3.622, 5.822], [8.135, 2.38, 7.138], [2.358, 6.477, 12.215], [0.884, 2.815, 6.406], [3.536, 6.479, 7.684], [10.127, 1.434, 9.088], [1.424, 10.497, 6.485], [8.848, 4.271, 8.651], [2.868, 0.084, 5.749], [5.616, 8.594, 6.243], [6.051, 1.859, 18.012], [0.703, 9.109, 6.166], [6.881, 6.804, 11.614], [2.599, 3.773, 11.836], [4.814, 10.178, 9.98], [10.112, 3.799, 6.317], [4.03, 2.723, 9.863], [4.059, 6.446, 9.183], [1.507, 2.741, 7.922], [5.574, 5.843, 9.385], [8.364, 8.88, 12.187], [4.295, 9.079, 11.083], [4.084, 7.781, 10.108], [7.639, 9.636, 19.972], [9.316, 4.644, 17.968], [11.209, 1.699, 22.248], [9.461, 11.083, 21.961], [6.044, 3.159, 15.303], [7.709, 10.761, 23.773], [9.46, 8.36, 21.769], [9.456, 3.11, 21.762], [11.018, 5.823, 18.477], [4.525, 6.999, 19.972], [9.254, 7.155, 18.069], [5.958, 9.614, 23.35], [10.881, 7.0, 20.063], [6.188, 6.827, 17.906], [2.458, 9.616, 23.354], [2.457, 5.837, 21.964], [2.254, 10.316, 17.844], [5.958, 11.084, 21.958], [9.458, 4.361, 23.348], [7.563, 4.282, 19.759], [9.459, 5.835, 21.961], [4.172, 4.961, 16.298], [9.457, 8.549, 19.626], [4.209, 3.068, 23.717], [4.213, 8.32, 23.726], [1.903, 7.952, 14.26], [7.708, 6.948, 22.252], [4.105, 2.08, 20.156], [2.233, 10.404, 19.847], [1.203, 1.684, 20.008], [5.956, 5.836, 21.962], [7.705, 8.32, 23.721], [7.707, 3.069, 23.715], [9.059, 1.96, 17.899], [11.547, 6.398, 16.659], [5.954, 8.361, 21.766], [3.862, 7.98, 17.098], [5.956, 3.11, 21.761], [11.205, 3.067, 23.72], [2.458, 11.085, 21.961], [4.208, 1.699, 22.246], [2.455, 8.363, 21.771], [9.197, 9.767, 17.896], [9.284, 3.175, 19.464], [9.46, 9.613, 23.352], [4.171, 6.171, 18.028], [4.207, 10.762, 23.774], [2.455, 3.112, 21.764], [5.957, 4.361, 23.347], [11.21, 10.76, 23.777], [11.206, 8.318, 23.73], [4.237, 9.922, 17.36], [11.208, 6.951, 22.255], [2.453, 3.353, 19.555], [2.456, 4.363, 23.35], [7.71, 1.698, 22.246], [4.207, 6.951, 22.254], [7.69, 10.941, 18.455], [4.272, 9.76, 19.457], [5.014, 4.25, 18.574], [7.709, 1.782, 20.11], [7.765, 5.905, 18.588], [5.903, 8.439, 19.605], [5.941, 2.948, 19.709], [7.707, 5.509, 23.775], [6.247, 9.604, 17.755], [11.057, 9.601, 20.012], [11.055, 4.092, 19.666], [7.679, 7.12, 20.141], [11.207, 5.508, 23.777], [4.635, 2.893, 16.794], [4.206, 5.509, 23.777], [0.467, 8.581, 12.198], [8.454, 8.489, 16.044], [2.761, 2.759, 17.702], [4.985, 2.226, 13.707], [1.307, 8.54, 16.851], [2.528, 5.34, 18.851], [4.223, 1.008, 16.16], [10.612, 5.987, 14.567], [11.57, 1.465, 16.418], [7.919, 2.853, 16.262], [6.028, 5.486, 14.63], [3.105, 6.387, 15.124]]}, "run_times": ["melt and quench of 2 cells with the learned potential PET-MAD, 64 runs (156 atoms): 1,989 to 6,281 s each on 4 vCPUs (AMD EPYC, Intel Xeon).", "r²SCAN relaxation, 124 runs (156 atoms): 122 to 889 s each on 16 vCPUs (AMD EPYC, Intel Xeon).", "HSE06 single point, 4 runs (156 atoms): 450 to 810 s each on 16 vCPUs (AMD EPYC, Intel Xeon)."]}